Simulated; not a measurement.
{"formula": "KBeMnSe3", "space_group": "Cmcm", "property": "magnetic ground state among collinear orders", "method": {"name": "r²SCAN", "program": "dft", "known_error": "On metals of V to Ni other than oxides and halides in our tests, it told rightly whether a magnet has a net moment or is an antiferromagnet in 82 of 96, made strong magnets' net moments 14% too large on average, and gave moments to 13 of 22 that have no magnetic order. Its competing phases and elements may have used any of our builds. Put on one zero, their energies agreed within 0.13 meV per atom in nine of ten, but about one magnetic run in fifty ended in another state."}, "notes": ["The moments are spins alone, and a site's is that within a sphere whose radius is about 0.4 of its atom's shortest bond.", "Plain r²SCAN's moments in the antiferromagnetic metals that we tested were about right where the measured ones are large, but 1 to 2 μB too high where those are about 2 μB or less. Plain r²SCAN also gives moments, small or large, to many metals that have no magnetic order.", "Without a U, r²SCAN can turn an insulating sulfide or selenide with moments into a metal, as r²SCAN did GaV₄S₈ in our tests, though most such metals had no gap in HSE06 either."], "caution": "Some of these results are doubtful; see the notes after them.", "structure": {"cell": {"a": 3.71, "b": 14.621, "c": 10.181}, "sites": [["K", "4c", 0, 0.2585, 0.25], ["Be", "4c", 0, 0.5339, 0.25], ["Mn", "4a", 0, 0, 0], ["Se", "4c", 0, 0.9439, 0.25], ["Se", "8f", 0, 0.3864, 0.563]], "relaxed_in": "r²SCAN", "starting_structure": "a calculated one from the Open Quantum Materials Database"}, "values": {"magnetic_order": "antiferromagnetic", "kind_of_order_is_decided_in_this_method": false, "net_moment_μB_per_formula_unit": 0.0, "site_moments_μB": {"Mn": [3.91, -3.91]}, "list_of_orders": [{"order": "the ground state's order (spins opposed in all of the Mn–Mn pairs at 3.73 Å, none at 5.08 Å and half at 7.54 Å)", "energy_meV_per_magnetic_atom": -2.2}, {"order": "parallel spins", "energy_meV_per_magnetic_atom": 0}, {"order": "spins opposed in none of the Mn–Mn pairs at 3.73 Å, none at 5.08 Å and all at 7.54 Å", "energy_meV_per_magnetic_atom": 1.6}, {"order": "spins opposed in half of the Mn–Mn pairs at 3.73 Å, none at 5.08 Å and 3/4 at 7.54 Å", "energy_meV_per_magnetic_atom": 36}, {"order": "spins opposed in all of the Mn–Mn pairs at 3.73 Å, all at 5.08 Å and half at 7.54 Å", "energy_meV_per_magnetic_atom": 89}]}, "ground_state": {"method": "r²SCAN", "program": "dft", "energy_above_hull_meV_per_atom": 23}, "notes_on_the_results": {"notes": ["By their coarse meshes of k-points, the list's energies can be several meV off.", "The magnetic order is undecided, since the lowest states are too close to rank with confidence. One of them has a net moment of 4.0 μB per formula unit, and the values are for another. Spins are opposed in all of the Mn–Mn pairs at 3.71 Å and in none at 5.09 Å. The spins form alternating (110) layers, 3.6 Å apart. The pairs that Se bridges at over 140° are Mn–Se–Mn at 5.09 Å (144°), all parallel.", "This is the lowest state found from 12 collinear starts. The list's distances and energies, per Mn, are from rougher runs with fewer k-points, on the structure relaxed from parallel spins. With the two compared states relaxed and with the full k-points, this state lies 0.8 meV per Mn below parallel spins. The list leaves out further states, from +37 up."]}}